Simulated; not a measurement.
{"about": "The threshold displacement energy is the least kinetic energy that one atom of a crystal has to be given for a defect to be left behind. It decides which ions and electrons damage the crystal in plasma etching, ion implantation and electron microscopy, and it depends strongly on the direction of the kick.", "case": "N, bonded to 4 Ga, in GaN (wurtzite structure), kicked in one direction (random direction 4, along [−1 0.57 0.43 0.55], 33° from pointing at a bonded neighbour)", "series": ["Displacing N, bonded to 4 Ga, in GaN (wurtzite structure), as the kick's direction (indexed in hexagonal axes) changes", "Displacing an atom X, bonded to 4 A, in crystals AX of the wurtzite structure, with the kick's direction fixed (random direction 4, along [−1 0.57 0.43 0.55], 33° from pointing at a bonded neighbour), as the crystal changes"], "method": "Born–Oppenheimer molecular dynamics in r²SCAN, in VASP (plane waves to 400 eV, the PAW files Ga_d_GW, N_GW_new, the Γ point alone, no spin, and Gaussian smearing of 0.1 eV), in a cell of 192 atoms at the lattice constants of r²SCAN. One atom of the relaxed crystal is given the kick, and our own velocity Verlet integrator moves the atoms on VASP's forces. Friction on the half of the atoms that lie farthest from the kick stands in for the rest of the crystal. A trajectory ends once every atom is back on a site of its own element, though not necessarily its first one, or once the damage has stopped changing. What is left is then relaxed, and counts as damage if an atom is still out of place and the cell lies over 0.5 eV above the perfect one. The kick is raised in strides of 20%, or more while no atom gets far, and the first stride that leaves damage is halved. Where an atom first went over 1.8 bonds and came back, at under two thirds of the threshold, the kicks 9.5% on either side are tried too.", "limits": "The nuclei are classical and start at rest, with no thermal or zero-point motion, which would blur the threshold. The electrons stay in their lowest state without spin, so excited states and doping play no part. The cell as a whole is neutral, though a vacancy and an interstitial in it can take opposite charges. Damage counts as lasting if it's still there at the end, however small the barrier to its healing, so much of it may not survive at room temperature. A stronger kick doesn't always leave more damage, and a narrow window of damage can be missed between the kicks that were tried, or below them.", "tests_of_the_method": "The cell's size, the friction and the rules for ending a trajectory were tested without DFT, on 180 thresholds in eight classical models of Si, diamond, SiC, GaN, CdTe, quartz and MgO, against longer runs in cells of about 4,000 atoms with no friction, and with the damage relaxed in both. Of the thresholds for any damage, 60% were the same and 86% within 20%, but 8% differed by over a factor of 1.5, and those for a vacancy and an interstitial did about as well. In the same models a search in steps of 9.5% found a lower window of damage in a tenth of the cases, a median 30% lower. The PAW files' errors at short range are from two free atoms' energy in r²SCAN, in VASP at 400 eV, less that with all electrons, in PySCF. Of 24 relaxed vacancy–interstitial pairs that were drawn at random (in Al2O3, AlN, GaAs, Ge, MgO, Si3N4, SiC, SiGe, SiO2), and run for 0.5 ps at about 250 K, 24 lasted. ", "lab_check": "In tetrahedral semiconductors this method passed its check against measurements. It sets r²SCAN's least threshold for a vacancy and an interstitial, over 10 to 16 directions, against one study's least threshold for each atom, as measured by irradiation with electrons: Si in Si, 10.4 against 12.9 eV (−19%, Loferski and Rappaport, Phys. Rev. 111, 432 (1958)); Ge in Ge, 9.52 against 14.5 eV (−34%, Loferski and Rappaport, Phys. Rev. 111, 432 (1958)); C in diamond, 31.1 against 35 eV (−11%, Phys. Rev. B 14, 3690 (1976)); C in SiC (3C), 18 against 21 eV (−14%, Limoge, C. R. Physique 9, 370 (2008)); As in GaAs, 10.4 against 10 eV (+4%, Barry et al., IEEE Trans. Nucl. Sci. 37, 1726 (1990)); P in InP, 10.4 against 8 eV (+30%, Massarani and Bourgoin, Phys. Rev. B 34, 2470 (1986)); Ga in GaN, 23.7 against 19 eV (+25%, IEEE Trans. Nucl. Sci. (2002)). The median error is 19%, against a pass mark of 25%. Of the 13 pairs whose measured values differ by a factor of 1.5 or more, 11 are in the right order, against a mark of 80%, and the error in their log ratios is 32% of those ratios' size, against a mark of 50%. Our rule for an empty site was changed after InP's first results had been seen. That is 7 of the 14 atoms that were planned, and the rest were left out for their cost and their little use in chips. Indium in InP wasn't among them, as its two measurements disagree (3 to 4 eV, and 6.7), but our 10.4 eV is at least 55% over both, and with 6.7 the pairs' order would just miss its mark. Our damage may be among any element and has to last only a picosecond or less, whereas a measurement is put down to one element, and sees only defects that last far longer.", "crystal_in_r²SCAN": {"name": "GaN (wurtzite structure)", "axes_in_which_directions_are_indexed_Å": {"a": [3.188, 0.0, 0.0], "b": [-1.594, 2.761, 0.0], "c": [0.0, 0.0, 5.192]}, "volume_per_atom_Å³": 11.42, "masses_Da": {"Ga": 69.72, "N": 14.01}, "shortest_distance_between_the_supercell's_images_Å": 14.1, "the_struck_atom's_bonds_Å": {"Ga": [1.95, 1.95, 1.95, 1.96]}, "the_struck_atom's_Bader_charge": -1.6, "mean_Bader_charges": {"Ga": 1.6, "N": -1.6}}, "direction": {"name": "random direction 4, along [−1 0.57 0.43 0.55], 33° from pointing at a bonded neighbour", "unit_vector": [-0.856, 0.069, 0.512], "atoms_near_its_line": [{"element": "Ga", "ahead_Å": 0.45, "aside_Å": 1.89}, {"element": "Ga", "ahead_Å": 1.63, "aside_Å": 1.07}, {"element": "N", "ahead_Å": 2.63, "aside_Å": 1.79}, {"element": "N", "ahead_Å": 2.73, "aside_Å": 1.65}, {"element": "N", "ahead_Å": 4.18, "aside_Å": 1.67}, {"element": "Ga", "ahead_Å": 4.39, "aside_Å": 1.18}]}, "threshold_displacement_energy_in_r²SCAN": {"for_any_lasting_damage": {"eV": 16.4, "between_eV": [15.7, 17.2]}, "for_a_vacancy_and_an_interstitial": {"eV": 16.4, "between_eV": [15.7, 17.2]}, "about": "Each is the middle of the two kicks that it lies between. The second needs an empty site: one that is left over when as many sites as possible are each given an atom of their own, within 0.8 of their shortest bond, or 0.65 for an atom of another element that has a nearer site. The second is usually sought up to three times the first, or 153 eV. The first also counts switched bonds and swapped atoms, if they cost over 0.5 eV. Either counts damage among any of the crystal's elements, and not only the struck one."}, "kicks_tried_in_r²SCAN": [{"kick_eV": 11.9, "outcome": "no damage: the crystal healed", "farthest_move_of_the_struck_atom_Å": 1.43, "most_kinetic_energy_of_another_atom_eV": 1.7, "fs": 144, "steps": 82, "drift_in_energy_as_percent_of_the_kick": 2.1}, {"kick_eV": 14.3, "outcome": "no damage: the crystal healed", "farthest_move_of_the_struck_atom_Å": 1.82, "most_kinetic_energy_of_another_atom_eV": 1.9, "fs": 231, "steps": 136, "drift_in_energy_as_percent_of_the_kick": 2.4}, {"kick_eV": 15.7, "outcome": "no damage: the crystal healed", "farthest_move_of_the_struck_atom_Å": 2.4, "most_kinetic_energy_of_another_atom_eV": 2.1, "fs": 492, "steps": 174, "drift_in_energy_as_percent_of_the_kick": 0.0}, {"kick_eV": 17.2, "outcome": "damage (empty sites: 1 N; atoms between sites or sharing one: 2 N)", "farthest_move_of_the_struck_atom_Å": 4.38, "most_kinetic_energy_of_another_atom_eV": 2.2, "stored_energy_eV": 8.21, "fs": 493, "steps": 163, "drift_in_energy_as_percent_of_the_kick": 1.6}], "course_of_the_weakest_damaging_kick_in_r²SCAN": {"kick_eV": 17.2, "columns": ["fs", "the struck atom's distance from its site, Å", "its kinetic energy, eV", "the cell's potential energy, eV"], "rows": [[2.92, 0.44, 14.91, 2.28], [3.66, 0.54, 13.56, 3.62], [5.16, 0.74, 10.25, 6.82], [7.64, 0.98, 7.24, 8.95], [11.81, 1.3, 7.02, 7.7], [17.48, 1.7, 3.07, 10.97], [27.06, 2.26, 2.06, 12.39], [39.56, 2.58, 0.77, 13.79], [58.59, 3.1, 1.23, 13.26], [86.89, 3.97, 0.53, 13.08], [132.47, 4.27, 0.13, 12.79], [195.63, 4.08, 0.11, 11.94], [293.11, 3.72, 0.04, 12.19], [440.48, 4.07, 0.02, 11.33]], "highest_potential_energy": {"eV": 14.01, "as_percent_of_the_kick": 81, "fs": 97.4, "the_struck_atom's_distance_from_its_site_Å": 4.21}, "most_kinetic_energy_of_another_atom": {"element": "Ga", "eV": 2.16, "fs": 12.9}, "closest_approaches_Å": {"Ga–Ga": 2.56, "Ga–N": 1.38, "N–N": 1.33}, "error_of_the_PAW_files_for_two_free_atoms_that_close_as_percent_of_the_kick": {"Ga–N": 1.4, "N–N": 0.2}}, "what_it_leaves_in_r²SCAN": {"kick_eV": 17.2, "the_struck_atom_ends": "sharing a site of N with an atom of N, 4.1 Å from its start", "empty_sites": [{"element": "N", "from_the_struck_atom's_site_Å": 0.0}], "atoms_out_of_place": 2, "those_atoms": [{"atom": "the struck N (number 2)", "moved_Å": 4.06, "nearest_site": "N", "from_that_site_Å": 0.66, "from_the_nearest_empty_site_or_its_periodic_image_Å": 4.06, "shares_that_site_with_number": 187, "neighbours_Å": [["N", 1.44], ["Ga", 1.82], ["Ga", 1.83]]}, {"atom": "another N (number 187)", "moved_Å": 0.82, "nearest_site": "N", "from_that_site_Å": 0.82, "from_the_nearest_empty_site_or_its_periodic_image_Å": 5.12, "shares_that_site_with_number": 2, "neighbours_Å": [["N", 1.44], ["Ga", 1.84], ["Ga", 1.85], ["Ga", 2.28]]}], "atoms_that_took_a_like_atom's_site": 0, "stored_energy_eV": 8.21, "stored_as_percent_of_the_kick": 48}, "energies_by_method": {"about": "Single points in VASP, without spin, on the r²SCAN structures from the kick of 17.2 eV, each less the perfect cell's energy in the same method. They show how far the methods agree on the energies behind the threshold, and aren't thresholds themselves.", "potential_energy_of_its_highest_frame": {"r²SCAN": {"eV": 14.01}, "PBEsol": {"eV": 12.86, "percent_over_r²SCAN": -8.1}, "RPBE": {"eV": 13.33, "percent_over_r²SCAN": -4.8}, "HSE06": {"eV": 13.99, "percent_over_r²SCAN": -0.1}, "with_other_settings": {"r²SCAN on four k-points": {"eV": 14.1, "percent_over_r²SCAN": 0.7}, "r²SCAN at 900 eV, with the PAW files Ga_d_GW, N_h_GW": {"eV": 13.97, "percent_over_r²SCAN": -0.2}}, "the_methods_agree_on_its_sign": true}, "energy_stored_in_the_relaxed_damage": {"r²SCAN": {"eV": 8.21}, "PBEsol": {"eV": 7.41, "percent_over_r²SCAN": -9.8}, "RPBE": {"eV": 7.74, "percent_over_r²SCAN": -5.8}, "HSE06": {"eV": 8.05, "percent_over_r²SCAN": -2.0}, "with_other_settings": {"r²SCAN on four k-points": {"eV": 8.34, "percent_over_r²SCAN": 1.5}, "r²SCAN at 900 eV, with the PAW files Ga_d_GW, N_h_GW": {"eV": 8.15, "percent_over_r²SCAN": -0.8}}, "the_methods_agree_on_its_sign": true}, "spin": "In r²SCAN, a start from parallel moments on the atoms around the damage finds no lower state with spin."}, "projectiles_from_r²SCAN's_threshold_for_any_damage": {"about": "The least energy with which each could hand a free atom of this element 16.4 eV, in one head-on collision. These aren't a real ion's thresholds: it loses energy on its way in and pushes on several atoms at once, but in a compound can hand on more by way of another element's atom.", "ions_eV": {"H": 65.5, "He": 23.7, "B": 16.7, "F": 16.8, "Ar": 21.3, "As": 30.9, "Xe": 47.1}, "electron_keV": 95.7}, "structures": {"about": "Lengths are in Å, positions are Cartesian, and atoms are counted from 0.", "primitive_cell": {"symbols": ["Ga", "Ga", "N", "N"], "cell": [[3.1878, 0.0, 0.0], [-1.5939, 2.7608, 0.0], [0.0, 0.0, 5.1916]], "positions": [[0.0, 1.8405, 0.0001], [1.5939, 0.9203, 2.5959], [0.0, 1.8405, 1.956], [1.5939, 0.9203, 4.5518]]}, "struck_atom_of_the_primitive_cell": 2, "supercell_in_primitive_vectors": [[3, 3, -2], [-3, -3, -2], [1, 5, 0]], "struck_atom_of_the_supercell": {"number": 2, "starts_at": [-3.188, -3.681, -8.427]}, "supercell_after_the_kick_of_17.2_eV": {"symbols": ["Ga", "Ga", "N", "N", "Ga", "Ga", "N", "N", "Ga", "Ga", "N", "N", "Ga", "Ga", "N", "N", "Ga", "Ga", "N", "N", "Ga", "Ga", "N", "N", "Ga", "Ga", "N", "N", "Ga", "Ga", "N", "N", "Ga", "Ga", "N", "N", "Ga", "Ga", "N", "N", "Ga", "Ga", "N", "N", "Ga", "Ga", "N", "N", "Ga", "Ga", "N", "N", "Ga", "Ga", "N", "N", "Ga", "Ga", "N", "N", "Ga", "Ga", "N", "N", "Ga", "Ga", "N", "N", "Ga", "Ga", "N", "N", "Ga", "Ga", "N", "N", "Ga", "Ga", "N", "N", "Ga", "Ga", "N", "N", "Ga", "Ga", "N", "N", "Ga", "Ga", "N", "N", "Ga", "Ga", "N", "N", "Ga", "Ga", "N", "N", "Ga", "Ga", "N", "N", "Ga", "Ga", "N", "N", "Ga", "Ga", "N", "N", "Ga", "Ga", "N", "N", "Ga", "Ga", "N", "N", "Ga", "Ga", "N", "N", "Ga", "Ga", "N", "N", "Ga", "Ga", "N", "N", "Ga", "Ga", "N", "N", "Ga", "Ga", "N", "N", "Ga", "Ga", "N", "N", "Ga", "Ga", "N", "N", "Ga", "Ga", "N", "N", "Ga", "Ga", "N", "N", "Ga", "Ga", "N", "N", "Ga", "Ga", "N", "N", "Ga", "Ga", "N", "N", "Ga", "Ga", "N", "N", "Ga", "Ga", "N", "N", "Ga", "Ga", "N", "N", "Ga", "Ga", "N", "N", "Ga", "Ga", "N", "N", "Ga", "Ga", "N", "N"], "cell": [[4.7818, 8.2823, -10.3832], [-4.7818, -8.2823, -10.3832], [-4.7818, 13.8038, 0.0]], "positions": [[-3.19, -3.69, -10.41], [-1.62, -4.59, -7.77], [-6.31, -2.4, -6.17], [-1.61, -4.59, -5.83], [-4.78, -0.91, -10.4], [-3.23, -1.81, -7.73], [-4.78, -0.92, -8.46], [-3.19, -1.83, -5.8], [-6.37, 1.84, -10.39], [-4.78, 0.93, -7.79], [-6.38, 1.84, -8.43], [-4.73, 1.01, -5.85], [-7.96, 4.59, -10.39], [-6.38, 3.67, -7.78], [-7.97, 4.59, -8.44], [-6.36, 3.67, -5.83], [-1.61, -0.93, -15.57], [-0.01, -1.82, -12.96], [-1.61, -0.92, -13.61], [0.0, -1.84, -11.0], [-1.6, -0.92, -10.36], [-0.01, -1.83, -7.77], [-1.62, -0.95, -8.41], [0.01, -1.84, -5.82], [-1.57, -0.92, -5.17], [0.01, -1.84, -2.59], [-1.57, -0.92, -3.22], [0.01, -1.85, -0.64], [-3.22, 1.76, -15.57], [-1.6, 0.92, -12.98], [-3.2, 1.83, -13.61], [-1.59, 0.91, -11.02], [-3.18, 1.85, -10.39], [-1.61, 0.92, -7.78], [-3.19, 1.84, -8.44], [-1.59, 0.92, -5.83], [-3.15, 1.89, -5.19], [-1.6, 0.92, -2.6], [-3.18, 1.86, -3.24], [-1.59, 0.91, -0.64], [-4.78, 4.59, -10.38], [-3.19, 3.69, -7.8], [-4.79, 4.6, -8.43], [-3.17, 3.71, -5.85], [-4.77, 4.6, -5.21], [-3.19, 3.69, -2.62], [-4.79, 4.61, -3.25], [-3.2, 3.67, -0.67], [-6.38, 7.35, -10.37], [-4.77, 6.45, -7.8], [-6.4, 7.38, -8.42], [-4.78, 6.45, -5.84], [0.04, 1.75, -15.57], [1.6, 0.92, -12.98], [0.0, 1.82, -13.61], [1.6, 0.92, -11.02], [0.0, 1.84, -10.39], [1.6, 0.92, -7.8], [-0.01, 1.83, -8.43], [1.6, 0.92, -5.84], [0.01, 1.84, -5.2], [1.58, 0.92, -2.6], [-0.01, 1.84, -3.24], [1.6, 0.91, -0.64], [0.01, 1.82, -0.01], [1.59, 0.9, 2.6], [0.02, 1.83, 1.95], [1.63, 0.87, 4.55], [-1.59, 4.32, -15.6], [0.0, 3.67, -12.98], [-1.59, 4.54, -13.66], [0.0, 3.67, -11.02], [-1.59, 4.63, -10.43], [-0.01, 3.68, -7.8], [-1.6, 4.6, -8.45], [0.0, 3.67, -5.84], [-1.58, 4.61, -5.2], [0.0, 3.67, -2.62], [-1.59, 4.61, -3.24], [0.02, 3.66, -0.65], [-3.32, 7.53, -15.45], [-1.59, 6.48, -13.26], [-3.3, 7.44, -13.5], [-1.59, 6.44, -11.12], [-3.16, 7.35, -10.42], [-1.6, 6.44, -7.8], [-3.19, 7.37, -8.44], [-1.6, 6.43, -5.84], [-3.18, 7.36, -5.2], [-1.6, 6.45, -2.6], [-3.19, 7.37, -3.24], [-1.59, 6.43, -0.64], [-4.81, 10.17, -15.56], [-3.21, 9.25, -12.92], [-4.8, 10.15, -13.6], [-3.19, 9.23, -10.97], [-4.78, 10.13, -10.36], [-3.2, 9.2, -7.78], [-4.82, 10.13, -8.41], [-3.19, 9.2, -5.83], [-4.78, 10.12, -5.19], [-3.19, 9.21, -2.6], [-4.79, 10.12, -3.24], [-3.18, 9.2, -0.65], [1.56, 4.61, -15.55], [3.19, 3.68, -12.98], [1.59, 4.61, -13.6], [3.19, 3.67, -11.02], [1.6, 4.59, -10.37], [3.19, 3.67, -7.78], [1.59, 4.59, -8.42], [3.19, 3.68, -5.82], [1.59, 4.59, -5.2], [3.18, 3.69, -2.59], [1.59, 4.61, -3.24], [3.18, 3.68, -0.61], [0.12, 7.53, -15.44], [1.63, 6.44, -12.92], [0.12, 7.44, -13.5], [1.61, 6.43, -10.98], [-0.02, 7.35, -10.43], [1.58, 6.44, -7.8], [-0.01, 7.35, -8.45], [1.59, 6.43, -5.83], [-0.01, 7.33, -5.19], [1.59, 6.44, -2.6], [0.0, 7.36, -3.23], [1.59, 6.42, -0.62], [-1.59, 10.11, -15.57], [0.01, 9.25, -12.92], [-1.59, 10.12, -13.6], [0.0, 9.22, -10.98], [-1.59, 10.14, -10.35], [-0.01, 9.19, -7.79], [-1.61, 10.13, -8.4], [-0.03, 9.16, -5.84], [-1.59, 10.13, -5.21], [-0.01, 9.21, -2.6], [-1.6, 10.13, -3.25], [0.0, 9.2, -0.65], [-3.17, 12.85, -15.57], [-1.59, 11.97, -12.98], [-3.19, 12.88, -13.61], [-1.59, 11.97, -11.02], [-3.18, 12.89, -10.38], [-1.59, 11.98, -7.78], [-3.19, 12.88, -8.43], [-1.58, 11.98, -5.83], [-3.17, 12.89, -5.2], [-1.59, 11.97, -2.61], [-3.18, 12.88, -3.24], [-1.59, 11.96, -0.65], [3.2, 7.35, -10.37], [4.78, 6.44, -7.78], [3.19, 7.36, -8.42], [4.77, 6.47, -5.83], [1.6, 10.12, -10.38], [3.18, 9.2, -7.78], [1.59, 10.1, -8.43], [3.19, 9.18, -5.83], [0.01, 12.89, -10.39], [1.6, 11.94, -7.79], [0.02, 12.89, -8.43], [1.53, 11.84, -5.84], [0.03, 12.89, -5.19], [1.59, 11.96, -2.61], [0.0, 12.9, -3.23], [1.59, 11.96, -0.65], [-1.59, 15.64, -15.58], [0.0, 14.73, -12.99], [-1.59, 15.65, -13.63], [0.0, 14.72, -11.04], [-1.58, 15.64, -10.38], [0.04, 14.73, -7.77], [-1.58, 15.64, -8.42], [0.02, 14.74, -5.82], [-1.59, 15.64, -5.18], [-0.04, 14.73, -2.55], [-1.62, 15.65, -3.22], [-0.01, 14.72, -0.6], [3.19, 12.85, -10.45], [4.78, 11.94, -7.78], [3.21, 12.79, -8.53], [4.87, 11.82, -5.85], [1.59, 15.65, -10.4], [3.18, 14.65, -7.93], [1.6, 15.66, -8.45], [3.18, 15.15, -5.12], [0.0, 18.4, -10.38], [1.59, 17.49, -7.78], [-0.01, 18.41, -8.43], [1.55, 17.58, -5.84]]}}, "run_times": ["r²SCAN relaxation of the crystal's own cell in VASP (4 atoms): 282 s on 16 vCPUs (AMD EPYC).", "r²SCAN relaxation in VASP (192 atoms): 1,568 s on 32 vCPUs (AMD EPYC).", "a leg of a r²SCAN trajectory in VASP, 12 runs (192 atoms): 666 to 7,407 s each on 32 vCPUs (AMD EPYC, Intel Xeon).", "r²SCAN relaxation after a trajectory, in VASP (192 atoms): 1,542 s on 32 vCPUs (Intel Xeon).", "single points in VASP (r²SCAN, PBEsol, RPBE), 3 runs (192 atoms): 431 to 683 s each on 32 vCPUs (Intel Xeon).", "single point in VASP (r²SCAN), 7 runs (192 atoms): 608 to 1,922 s each on 32 vCPUs (AMD EPYC, Intel Xeon).", "single points in VASP (r²SCAN, HSE06), 3 runs (192 atoms): 3,766 to 4,944 s each on 32 vCPUs (AMD EPYC, Intel Xeon).", "r²SCAN single point in VASP, with Bader's charges by critic2 (192 atoms): 369 s on 32 vCPUs (AMD EPYC)."]}